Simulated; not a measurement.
{"formula": "Fe5O2F8", "space_group": "P2_1/c", "property": "band gap", "method": {"name": "HSE06, without phonons or spin–orbit coupling", "program": "dft", "known_error": "In our tests on 44 magnetic insulators of 3d metals, HSE06 missed the measured gap, mostly an edge of absorption, by 0.7 eV on average, and was usually too wide."}, "notes": ["The least direct gap is taken within one spin.", "Coordinates of k are in the reciprocal axes of the conventional cell.", "The remaining notes are on the crystal's structure and ground state.", "r²SCAN+U can choose the wrong magnetic order, or give one to a crystal that really has none."], "values": {"band_gap_eV": 1.67, "gap_type": "between opposite spins", "valence_top_at": "Γ", "conduction_bottom_at": "zone-boundary point k = (0.5, 0, 0)", "least_direct_gap_eV": 2.78, "least_direct_gap_at": "Γ", "sizes_of_the_largest_moments_within_atomic_spheres_μB": {"Fe": 3.91, "O": 0.15}}, "structure": {"cell": {"a": 7.841, "b": 4.675, "c": 10.768, "beta": 116.95}, "sites": [["Fe", "2a", 0, 0, 0], ["Fe", "4e", 0.1992, 0.0344, 0.7812], ["Fe", "4e", 0.3749, 0.0163, 0.5886], ["O", "4e", 0.1752, 0.2049, 0.6207], ["F", "4e", 0.0043, 0.7262, 0.683], ["F", "4e", 0.2256, 0.6741, 0.4565], ["F", "4e", 0.391, 0.1974, 0.4133], ["F", "4e", 0.4048, 0.7062, 0.278]], "relaxed_in": "r²SCAN+U (U = 2.5 eV on Fe)", "starting_structure": "a calculated one from the Alexandria database"}, "ground_state": {"method": "r²SCAN+U", "program": "dft", "energy_above_hull_meV_per_atom": 47, "band_gap_eV": 1.07, "magnetic_order": "ferrimagnetic"}, "notes_on_the_results": {"notes": ["The valence top is in the minority spin, and the conduction bottom in the other."]}, "run_times": {"this_property": ["HSE06 single point with band energies (30 atoms, 30 k-points, bands at 8 k-points, spin-polarised): 3.5 min on 16 vCPUs (Intel Xeon)."]}}